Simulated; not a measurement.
{"formula": "Ba2Ag3In4Ge", "space_group": "P-4m2", "property": "orbital make-up of the electronic states", "method": {"name": "r²SCAN, with Löwdin's projections of the states", "program": "our DFT code", "known_error": "In our tests on 61 crystals, our DFT code and VASP agreed within 0.05 eV on a centre and 1 point on a share nine times in ten, but another choice of orbitals often changes a share by 10 to 60% of itself, and typically moves a centre by 0.1 eV, or by 0.3 for an early metal's d and 0.7 for a metal's p."}, "notes": ["Our DFT code projects the states on free atoms' orbitals, made orthogonal by Löwdin's method, and our own script averages over energy, so counts and shares are approximate.", "A shell's centre is the mean energy of the middle 80% of its filled states, over all its element's atoms, and its marks are the means around their 10% and 90% points. Its count includes its share of the bonds, so a formally empty shell has one too.", "Energies are from the Fermi level, and states are counted down to −12 eV, or −17 for Ba 5p, In 5s, In 5p, Ge 4s and Ge 4p. A shell may have gaps between its marks, so its centre is a mean and needn't be a level. Weight in a distant band can pull a mark far out, and the centre too.", "Densities of states are of both spins, and are converged to about 5%, except beside narrow peaks and in dips. Those at the Fermi level are averaged over about 0.1 eV, so beside a steep edge they take in its tail.", "The rest of the states lies in shells that aren't named, such as most elements' outer s, or in no orbital, as between the atoms. Most metals' empty p shells aren't projected on, so their neighbours' counts and shares take in part of that weight.", "The empty d shell of Ba is projected on for the shares, and not for the counts.", "The d shell of Ba is wide enough to take in part of the neighbours' states, so its weight at the Fermi level can be too high.", "These states are calculated without spin–orbit coupling, which would split Ba 5p and In 5p."], "structure": {"cell": {"a": 4.775, "c": 11.758}, "sites": [["Ba", "2g", 0, 0.5, 0.2451], ["Ag", "1a", 0, 0, 0], ["Ag", "2g", 0, 0.5, 0.6336], ["In", "1c", 0.5, 0.5, 0.5], ["In", "1d", 0, 0, 0.5], ["In", "2g", 0, 0.5, 0.8707], ["Ge", "1b", 0.5, 0.5, 0]], "relaxed_in": "r²SCAN", "starting_structure": "a calculated one from the Alexandria database"}, "values": {"filled_shells": {"Ba 5p": {"electrons_per_atom": 6.0, "centre_eV": -13.81, "lower_mark_eV": -13.9, "upper_mark_eV": -13.5}, "Ag 4d": {"electrons_per_atom": 9.8, "centre_eV": -4.98, "lower_mark_eV": -5.6, "upper_mark_eV": -4.3}, "In 5s": {"electrons_per_atom": 1.4, "centre_eV": -5.29, "lower_mark_eV": -7.9, "upper_mark_eV": -1.6}, "In 5p": {"electrons_per_atom": 2.4, "centre_eV": -2.32, "lower_mark_eV": -7.0, "upper_mark_eV": -0.3}, "Ge 4s": {"electrons_per_atom": 1.5, "centre_eV": -8.18, "lower_mark_eV": -9.6, "upper_mark_eV": -3.2}, "Ge 4p": {"electrons_per_atom": 3.0, "centre_eV": -2.81, "lower_mark_eV": -6.5, "upper_mark_eV": -0.7}}, "states_at_the_fermi_level_per_eV_per_atom": 0.54, "mean_states_per_eV_per_atom_in_ranges_from_the_fermi_level": {"−1.5 to 0 eV": 0.46, "−0.3 to 0 eV": 0.53, "0 to 0.3 eV": 0.47, "0 to 1.5 eV": 0.37}, "shares_at_the_fermi_level_percent": {"In 5p": 47, "Ba 5d": 25, "Ge 4p": 8, "In 5s": 5, "Ag 4d": 4, "Ge 4s": 2, "the rest": 9}, "states_at_the_fermi_level_per_eV_per_atom_of_its_element": {"Ba 5d": 0.68, "Ag 4d": 0.068, "In 5s": 0.067, "In 5p": 0.63, "Ge 4s": 0.087, "Ge 4p": 0.43}}, "ground_state": {"method": "r²SCAN", "program": "our DFT code", "energy_above_hull_meV_per_atom": 58, "magnetic_order": "none"}, "notes_on_the_results": {"notes": ["Within 1.5 eV of the Fermi level the density of states, per eV and atom and averaged over about 0.1 eV, is highest (0.66) at −0.40 eV. It stays above half of that from −1.03 to +0.28 eV. Within 1.5 eV of the Fermi level it is lowest (0.24) at +1.25 eV."]}, "run_times": {"this_property": ["Our DFT code, r²SCAN single point with density of states, 2 runs (10 atoms, 192 k-points, 1,176-point k-mesh for the density of states): 37 to 51 s each on 16 vCPUs (AMD EPYC).", "Of these, the runs added for the analysis of the shells (methods run: r²SCAN) used 14 vCPU-minutes.", "Of these, the runs added for the analysis of the Fermi level (methods run: r²SCAN) used 9.9 vCPU-minutes.", "A calculation may also rest on runs that weren't added for it."]}}